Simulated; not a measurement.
{"formula": "CsHF3", "space_group": "P2_1/c", "property": "spin–orbit splittings at the band edges", "method": {"name": "r²SCAN with spin–orbit coupling", "program": "dft", "known_error": "In our tests on 11 semiconductors with no atom heavier than tellurium, r²SCAN's split-off energies were typically 5% under the measured ones (in Carrier and Wei, arXiv:cond-mat/0403409), while its gaps are usually too narrow, and its spin splittings have had only one test against measurement (Sakano et al., arXiv:1205.3005)."}, "notes": ["The bands, and so the gap, were made self-consistent with spin–orbit coupling, with no atom moved.", "The crystal has an inversion, which with time reversal keeps every level twofold, so no band's spins are split.", "Coordinates of k are in the reciprocal axes of the conventional cell.", "The remaining notes are on the crystal's structure and ground state.", "The gap of a halide in r²SCAN is typically 25 to 35% too narrow, by our tests."], "values": {"r²SCAN_gap_without_the_coupling_eV": 2.73, "r²SCAN_gap_with_the_coupling_eV": 2.72, "valence_top_at": "near k = (0.38, 0.5, 0.21)", "conduction_bottom_at": "near k = (0.42, 0, 0.17)", "valence_spin_splitting_meV": 0, "valence_spin_splitting_coefficient_α_eV_Å": 0, "conduction_spin_splitting_meV": 0, "conduction_spin_splitting_coefficient_α_eV_Å": 0}, "structure": {"cell": {"a": 5.436, "b": 7.286, "c": 10.335, "beta": 111.4}, "sites": [["Cs", "4e", 0.2214, 0.2296, 0.1418], ["H", "4e", 0.195, 0.7218, 0.1483], ["F", "4e", 0.0955, 0.6254, 0.1884], ["F", "4e", 0.3084, 0.6679, 0.5994], ["F", "4e", 0.4509, 0.5855, 0.0243]], "relaxed_in": "r²SCAN", "starting_structure": "a calculated one from the Alexandria database"}, "ground_state": {"method": "r²SCAN", "program": "dft", "energy_above_hull_meV_per_atom": 20, "magnetic_order": "none"}, "notes_on_the_results": {"notes": ["Without the coupling, neither edge is a threefold level that lies clear of the other bands, so no split-off energy is given."]}, "run_times": {"this_property": ["r²SCAN+SOC single point with band energies (20 atoms, 30 k-points, with a search for the band edges over many further k-points): 29 s on 16 vCPUs (Intel Xeon)."]}}